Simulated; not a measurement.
{"fragment": "CHNH2", "formula": "CH3N", "face": "Mo₅Si₃(110)", "about": "Part of a network of reactions for the thermal atomic layer deposition of Mo5Si3 on itself. The slab was cut from the crystal at rev-vdW-DF2's lattice (a = 9.661, c = 4.905 Å), and is 6.8 Å thick, with its lowest 39% of atoms held and Si outermost. In rev-vdW-DF2 it had the lowest surface energy of 18 endings of 3 low-index faces that aren't polar, each in its smallest cell, at chemical potentials midway between those of the film's equilibria with its two neighbouring solids. In rev-vdW-DF2's tests of this slab with Cl, CO and an adatom, a finer k-mesh than the energies' moved an energy of adsorption by up to 0.01 eV (0.7%), a wider cell (where the site was the same) by 0.010 eV (0.5%), and more held layers by 0.11 eV (5.8%), where the percentages are of those energies' mean size.", "method": "Plane-wave PAW DFT. rev-vdW-DF2 made the structures and vibrations, from starts that learned potentials proposed, and r²SCAN+rVV10, optB88-vdW and RPBE are single points on those structures. optB88-vdW is close kin to rev-vdW-DF2, so their agreement shows little, and RPBE has no dispersion, so it binds large fragments too weakly. A star marks what is adsorbed. Each fragment is alone in its cell on a clean face, where a film that grows is crowded and rough. Energies are electronic, with no zero-point energy unless they say so. The slab is Mo30Si24, with its lowest 21 atoms held, in a cell of 1.01 nm² by 22.5 Å, with a dipole correction. Its k-mesh is 2×2 shifted for structures and 3×3 for energies, which are extrapolated from a Gaussian smearing of 0.2 eV. Each energy had a search for lower electronic states. rev-vdW-DF2's also tested for a magnet, and the other methods have spin only where it found one. Free molecules and solids were relaxed in rev-vdW-DF2 too, in cells and meshes of their own, and each method has one cutoff for them and the slab. Atoms count as bonded within 1.22 times the sum of their covalent radii plus 0.1 Å, and hollows of different stacking aren't told apart. Wavenumbers are with the slab held still, so by the reduced mass the stretch of a bond to one of its atoms is too low, by up to about half where that atom is much the lighter.", "search": "The learned potential PET-MAD relaxed 40 starts, which were made by docking it at random sites. It then tried 16 changes to the lowest. Another learned potential relaxed 96 more starts. DFT relaxed 5 of the proposed structures.", "known_errors": ["Against 9 binding energies of H, O and small molecules on Ru, Rh and Ir, derived from measurements, the mean absolute error was 0.33 eV (29% of the mean size) in rev-vdW-DF2, 0.49 (43%) in r²SCAN+rVV10, 0.33 (29%) in optB88-vdW and 0.29 (25%) in RPBE. In rev-vdW-DF2, all of them were too strong. RPBE's error is mostly that of NH₃ and two alkanes, which it binds too weakly or not at all. In rev-vdW-DF2, 7 differences between them of over 0.2 eV (0.61 on average) were 25% off, and 100% had the right sign. So rev-vdW-DF2 missed our pass mark (0.2 eV and 25%, with differences under 50% off and 85% right in sign). Trends between faces are barely tested. No measured case had a halogen, a precursor or a large ligand, or was on Mo or a compound.", "A random 75 early fragments were searched again, about three times as hard and from another seed. In rev-vdW-DF2 that found a state over 0.1 eV lower (3% of a mean formation energy) in 6 of them, by at most 0.8 eV. The larger ones among them had had about 50 to 65 starts on PET-MAD, where later ones have 112."], "formation_energy_eV": {"reaction": "CH4(g) + NH3(g) → CHNH2* + 2 H2(g)", "rev-vdW-DF2": 0.77, "r²SCAN+rVV10": 0.84, "optB88-vdW": 0.78, "RPBE": 1.54, "range": "0.77 eV, 78% of their mean size (0.07 eV without RPBE)", "signs": "agree"}, "in_rev-vdW-DF2": {"bonded": "C to 2 Si; N to 1 Mo", "bonds_to_the_slab_Å": {"C1–Si(s)": [1.93, 1.94], "N3–Mo(s)": [2.29]}, "own_bonds_Å": {"C1–H2": 1.1, "C1–N3": 1.49, "N3–H4": 1.03, "N3–H5": 1.03}, "bader_charge_e": -1.2, "bader_charges_e": {"C1": -0.95, "H2": 0.04, "N3": -1.02, "H4": 0.37, "H5": 0.37}, "work_function_eV": {"clean": 4.92, "with_it": 4.14}, "d_band_centre_of_the_bonded_atoms_when_clean_eV": -0.32, "largest_move_of_a_slab_atom_Å": 0.17, "wavenumbers_cm-1": "197 229 382 446 589 607 858 936 971 1138 1206 1573 2949 3306 3381", "poses_and_their_eV_above_it_on_the_structures_mesh": [["C to 2 Mo; N to 1 Si", -0.02], ["C to 2 Si; N to 1 Mo", 0.0], ["C to 2 Mo; N to 1 Mo", 0.14], ["C to 1 Mo and 1 Si; N to 1 Mo", 0.18], ["C to 2 Mo; H to 1 Mo", 0.37]], "structure_Å": "C1 0.00 0.00 1.33; H2 0.29 0.31 2.35; N3 -1.01 -1.09 1.26; H4 -1.91 -0.83 1.69; H5 -0.69 -1.96 1.69; Si(s) -0.52 1.29 -0.01; Si(s) 1.32 -0.43 -0.01; Mo(s) -1.19 -1.28 -1.02"}, "run_times": ["a search for a fragment's poses with the learned potential PET-MAD (59 atoms): 116 s on 16 vCPUs (Intel Xeon).", "relaxations with a learned potential, and not DFT (59 atoms): 19 s on one shared H100.", "rev-vdW-DF2 relaxation of a slab, 6 runs (54 to 59 atoms): 20 to 214 s each on 16 vCPUs (AMD EPYC, Intel Xeon).", "rev-vdW-DF2 single point on a slab, with a search for lower electronic states, 4 runs (54 to 59 atoms): 14 to 214 s each on 16 vCPUs (AMD EPYC, Intel Xeon).", "r²SCAN+rVV10 single point on a slab, with a search for lower electronic states, 2 runs (54 to 59 atoms): 105 to 116 s each on 16 vCPUs (AMD EPYC, Intel Xeon).", "optB88-vdW single point on a slab, with a search for lower electronic states, 2 runs (54 to 59 atoms): 19 to 33 s each on 16 vCPUs (AMD EPYC).", "RPBE single point on a slab, with a search for lower electronic states, 2 runs (54 to 59 atoms): 16 to 81 s each on 16 vCPUs (AMD EPYC, Intel Xeon).", "rev-vdW-DF2 force constants of an adsorbate by finite differences in the DFT code (59 atoms): 541 s on 16 vCPUs (AMD EPYC)."]}